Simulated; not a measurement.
{"film": "amorphous In–Zn oxide (In:Zn = 2:1)", "defect": "one H in an oxygen vacancy", "method": "Plane-wave PAW DFT in VASP 6.6.1, with the potentials In_d, Ga_d_GW, Zn, O and H, at 450 eV, in a periodic amorphous cell of about 72 metal atoms, made self-consistent at the one k-point (¼, ¼, ¼). Each run begins with a rough one in PBEsol, which in a charged cell gives a BRMIX warning, as it starts from neutral atoms. Every run is a single point at a structure that r²SCAN relaxed in our DFT code, in a cell that a learned potential had quenched. A defect's structure is a minimum from a search about one site. It needn't be the lowest there, nor its charge the stable one. The cell has one defect for about 100 O, and a uniform background cancels any charge. Its O are matched to the perfect film's by the least movement, which also names any vacant site, and a distance from the defect is from the nearest of that site and its H. r²SCAN and LAK are meta-GGAs, and HSE06 is a screened hybrid. A shift is a core electron's binding energy, as XPS sees it, less its element's mean in the perfect cell. An initial-state shift has no hole, and is that of the depth of r²SCAN's 1s level, for the metals too. A shift with the hole comes from the cost in total energy of taking an electron from one atom's O 1s, In 3d, Ga 2p or Zn 2p shell and out of the cell, while the valence electrons relax, without spin, and the atoms and the other core electrons are held. That cost less the 1s level's depth is set against its mean over eight O, or two atoms of that metal, drawn at random from the perfect cell, and the difference is added to the initial-state shift. A defect's cell is aligned with the perfect one on the levels of the half of the atoms that lie furthest from the defect. The atoms described are any hydroxyl's O, the nearest metal to any H on metal and, where electrons are trapped, the nearby metal or pair of metals whose spheres gain most s electrons in r²SCAN. Beside an H, those must also match the metals that hold the electrons in our DFT code. If that leaves no O or no metal, the most changed one is added, which is that within 4 Å whose 1s level the defect moves most, up or down. In, Ga and Zn count as bonded to O within 2.65, 2.35 and 2.5 Å, and to H within 2.45, 2.2 and 2.25, and H to O within 1.3.", "film's_making": "The film is modelled by 8 cubic, periodic and stoichiometric cells of 168 atoms, with no surface and no hydrogen of their own. A learned potential cooled each from a melt, at 30 K/ps from 1,900 to 700 K, at no pressure. Most compositions were cooled more slowly, but those like this one then tend to crystallise. r²SCAN relaxed the cells to zero pressure, though a cube keeps a shear stress of about 1 GPa, and aged them: it put a vacancy (neutral, and +2) or a proton at each O, or a hydride beside each metal atom, relaxed, undid that and relaxed again, and kept any form that was over 0.04 eV lower with no O–O or metal–metal bond. A wider search can still find lower ones. A sputtered or ALD film isn't made so, and its structure may differ.", "known_errors": "An initial-state shift can have the wrong sign beside a defect: in our first 450 or so defects, r²SCAN's hole added 0.4 to 1.0 eV at a hydroxyl, and took 0.3 to 1.0 eV from a metal with trapped electrons, 0.2 ± 0.1 from a hydride's metal and 0.1 ± 0.2 from an O beside a vacancy. Beside a charged defect that was alone, with no free carriers, the shifts would be roughly 0.2 eV higher for each positive charge and lower for each negative one, which can be 100% of them, and that isn't added. The few drawn atoms leave the zero of the shifts with a hole unsure by about 0.04 eV, or 8% of a shift of 0.5 eV. In five defects' cells, a cutoff of 600 eV or four k-points moved r²SCAN's shifts by at most 0.01 eV, or 2% of their mean size. Between gases, such shifts were within about 5% of those of PySCF with all electrons, though each metal had only two or three gases. No larger cell was tried, and no second code has repeated a film.", "lab_check": "Against hydroxyls' measured O 1s shifts in eight crystalline hydroxides and oxyhydroxides, r²SCAN's were 14% (0.16 eV) off on average, mostly too small, which passes our bar of 25%. LAK's and HSE06's were 12% off. In amorphous InGaZnO₄, ZnGa₂O₄ and ZnAl₂O₄, seven separations of O 1s from a metal's line, less the same in that metal's own oxide, were 92% (0.23 eV) off in r²SCAN, which misses that bar, though the sources themselves scatter by 0.1 to 0.3 eV. The shifts of metal–metal bonds in GaSe and InSe had the right sign and were 33% too small, but are too few for a test. No shift at a vacancy or a hydride was checked.", "series": "XPS shifts: single H atoms in oxygen vacancies in amorphous In–Zn oxide (In:Zn = 2:1)", "cell": {"name": "cell 1, site 108", "atoms_with_no_defect": "In48 Zn24 O96", "side_Å": 13.05, "film's_density_g/cm³": 6.48}, "charge": "+1", "hydrogen_is": "H on metal", "metals_about_the_vacant_site_in_the_perfect_film": "In2Zn2", "atoms_within_4_Å_of_the_defect_or_described_below,_by_their_numbers_in_this_cell,_xyz_in_Å": "the vacant site: 0.46 -0.05 0.54; H 167: 0.00 0.00 0.00; Zn 66: -1.42 0.97 0.20; In 45: 0.86 -1.33 -1.04; O 93: 2.65 -0.45 -0.49; In 30: 2.55 1.42 0.35; Zn 69: 0.62 -1.46 2.67; O 160: 1.51 2.15 1.91; O 164: -0.60 2.67 -0.69; O 165: -0.91 -2.50 -1.06; O 150: -2.73 -0.38 0.97; O 97: -1.13 2.03 1.92; Zn 55: -2.17 -2.11 0.31; O 157: -1.04 -2.22 2.07; O 88: 2.20 -2.19 1.93; O 130: 0.33 -0.98 -3.11; Zn 51: 0.11 1.54 3.39; Zn 65: 0.11 3.31 1.03; Zn 56: 0.71 2.65 -2.07; O 132: 0.04 -0.29 4.02; O 120: -3.02 1.39 -1.24; In 19: 3.95 -1.35 0.94; O 84: 1.86 -3.26 -0.98; O 92: 4.18 0.83 1.52; O 143: 2.49 2.98 -0.98", "atoms": [{"line": "O 1s of atom 93", "is": "the most changed O within 4 Å", "neighbours_(and_how_many_O_each_metal_has)": "In at 2.05 Å (4 O), In at 2.07 Å (4 O), In at 2.14 Å (6 O)", "from_the_defect_Å": 2.45, "in_the_perfect_film": "In at 2.09 Å (5 O), In at 2.12 Å (5 O), In at 2.13 Å (6 O)", "moved_from_there_Å": 0.29, "initial-state_shift_in_r²SCAN_eV": 0.36, "of_which_the_change_from_the_perfect_film_eV": 0.47, "shift_with_the_hole_eV": {"r²SCAN": 0.31, "LAK": 0.33, "HSE06": 0.35}}, {"line": "Zn 2p of atom 66", "is": "the nearest metal to an H on metal", "neighbours": "O at 2.03, 2.04, 2.08 and 2.20 Å; H at 1.74 Å; nearest metal Zn at 2.87 Å", "from_the_defect_Å": 1.74, "in_the_perfect_film": "O at 1.95, 1.96, 1.99 and 2.05 Å; nearest metal Zn at 2.84 Å", "moved_from_there_Å": 0.33, "initial-state_shift_in_r²SCAN_eV": 0.3, "of_which_the_change_from_the_perfect_film_eV": 0.36, "shift_with_the_hole_eV": {"r²SCAN": -0.01, "LAK": 0.0, "HSE06": -0.01}}], "other_atoms_within_4_Å": {"columns": "the atom (and its neighbours), its distance from the defect in Å, its initial-state shift in r²SCAN, and the change in that from the perfect film, in eV", "rows": ["In 45 (4 O and 1 H, was 5 O) 1.89 0.46 0.28", "In 30 (4 O, was 5 O) 2.55 0.26 0.40", "Zn 69 (3 O, was 4 O) 2.56 0.70 0.78", "O 160 (In2Zn2) 2.80 -0.03 0.32", "O 164 (InZn3) 2.82 -0.24 -0.27", "O 165 (In2Zn2) 2.86 0.13 0.00", "O 150 (InZn3) 2.92 0.01 -0.16", "O 97 (InZn3) 2.97 -0.22 0.01", "Zn 55 (4 O) 3.04 0.23 0.03", "O 157 (In2Zn2) 3.05 0.05 0.09", "O 88 (In2Zn2) 3.09 0.54 0.27", "O 130 (In4) 3.28 0.40 0.04", "Zn 51 (5 O) 3.29 -0.41 0.06", "Zn 65 (4 O) 3.42 -0.14 -0.05", "Zn 56 (4 O) 3.43 0.27 -0.05", "O 132 (InZn2) 3.52 -0.09 0.12", "O 120 (In2Zn2) 3.55 -0.20 0.17", "In 19 (6 O) 3.75 0.06 0.14", "O 84 (In3Zn) 3.82 0.18 0.08", "O 92 (In4) 3.94 0.21 0.10", "O 143 (In2Zn2) 3.95 0.46 0.21"]}, "initial-state_shifts_in_r²SCAN_of_the_cell's_95_O": {"mean_change_from_the_perfect_film_of_the_14_within_4_Å_eV": 0.1, "greatest_eV": {"here": 0.68, "at_the_same_sites_in_the_perfect_film": 0.78}, "number_over_+0.8_eV": {"here": 0, "at_the_same_sites_in_the_perfect_film": 0}}, "rough_addition_to_the_shifts_beside_the_defect_if_it_were_alone,_with_no_background_or_free_carriers,_as_a_point_charge_in_the_film's_calculated_static_permittivity_eV": 0.18, "mean_seconds_for_one_hole_on_16_vCPUs,_with_the_last_two_starting_from_r²SCAN's_orbitals": {"the start in PBEsol": 266, "r²SCAN": 544, "LAK": 588, "HSE06": 2612}, "run_times": ["r²SCAN ground state, with core levels and field gradients, in VASP, 2 runs (168 atoms): 677 to 815 s each on 16 vCPUs (AMD EPYC).", "single points with a core hole in r²SCAN, then LAK, then HSE06, in VASP, 2 runs (168 atoms): 3,189 to 4,833 s each on 16 vCPUs (AMD EPYC, Intel Xeon).", "LAK ground state, with core levels and field gradients, in VASP (168 atoms): 659 s on 16 vCPUs (Intel Xeon).", "HSE06 ground state, with core levels and field gradients, in VASP (168 atoms): 3,375 s on 16 vCPUs (AMD EPYC)."]}